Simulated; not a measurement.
{"title": "Selective deposition: Ru(tmm)(CO)₃ [tricarbonyl(trimethylenemethane)ruthenium] on a layer of the inhibitor SiMe₂Cl₂ [dichlorodimethylsilane] on bare TiN(100)", "layer": {"each_molecule_binds_by": "SiMe₂Cl₂ → SiC₂H₆Cl* + Cl*", "molecules_in_the_full_cell": 3, "molecules_per_nm2": 1.7, "note": "The layer is taken as given here, whether or not it would form and last at a process's temperature."}, "notation": "A star marks what is bound to the surface, and an inhibitor's group is written as its formula in square brackets.", "series": [{"series": "Selective deposition: Ru(tmm)(CO)₃ [tricarbonyl(trimethylenemethane)ruthenium] on a layer of SiMe₂Cl₂ [dichlorodimethylsilane] on each surface", "what_changes": "the surface"}, {"series": "Selective deposition: each precursor on a layer of SiMe₂Cl₂ [dichlorodimethylsilane] on bare TiN(100)", "what_changes": "the precursor"}, {"series": "Selective deposition: Ru(tmm)(CO)₃ [tricarbonyl(trimethylenemethane)ruthenium] on a layer of each inhibitor on bare TiN(100)", "what_changes": "the inhibitor"}], "method": {"slab": "The slab was cut from the bulk crystal, with 4 atomic layers. The lowest 2 are held at the bulk's places. Its pattern was then repeated in a wider cell. Learned potentials proposed the layer's packing. For this record DFT relaxed all but the 80 held atoms of the slab's 193 (Ti₈₀Si₃C₆H₁₈N₈₀Cl₆), in a periodic cell of 13.36 by 13.36 Å at 90° (1.78 nm²) that is 27.5 Å high. Those atoms and that height are the full layer's.", "dft": "Plane-wave PAW DFT, with a cutoff of 540 eV (around which the plane waves fade out), a 2×2 mesh of k-points shifted from Γ by 0.5 and 0.5 of a step, Gaussian smearing of 0.2 eV and a dipole correction. Each gas is one molecule in a box, at the same cutoff. Structures were converged on r²SCAN+rVV10's own forces, to 0.05 eV/Å, or at worst 0.1, unless a doubt says otherwise, by our optimiser, in which a learned potential only chooses the next point. Each energy is then a single point with a search for lower electronic states, magnetic ones included. The values in optB88-vdW and rev-vdW-DF2 are such single points on r²SCAN+rVV10's structures, and not those methods' own minima or saddles.", "search": "The structures were proposed by the potential PET-MAD (PET-MAD-S 1.6, learned from r²SCAN without spin), with D3(BJ) added. For binding, the whole precursor was dropped on the layer from up to 26 starts, and the lowest were briefly annealed with the layer. A reaction's own start counts as bound too, unless the potential's way in to it has a hump that would hinder it. A lower start behind such a hump is noted, or listed as a reaction if it binds by over 1.8 eV. Each search's energies count from the lowest, in DFT, of a few forms of the layer alone, among them any lower one that it had itself made. These reactions were searched, unless a note says otherwise: the sort that is fastest on the clean face and up to two others, at the roomiest places that the layer leaves, and the likeliest of a few sorts of attack on the inhibitor. For each, the precursor was lowered into the layer from up to 26 starts, held with its bonds half made, and annealed. The lowest structures were climbed to saddles, or scanned along those bonds. Where the top was low, the precursor was also drawn back out by stages, to look for a higher point on its way in. DFT then converged the best path's top and its products, but didn't follow the path between them. A saddle has a negative curvature in DFT along the reacting bonds, and may have soft unstable motions besides. Where none was reached, the top is a structure that springs held, without the springs' energy, which can lie above or below the true saddle. Where the way in has a top too, the values are for the one whose free energy at 500 K is estimated to be higher, and each rate takes whichever is higher by its own method and temperature. Where DFT's top came out low enough for the way in to matter, that way was searched again, and its hump is given if DFT has it over 0.1 eV above the top. A second learned potential also annealed some of the best structures, and its structure is used where DFT found that clearly lower, or as a doubt says. A lower pose or path, or another reaction altogether, may exist.", "warnings": "The optimiser's points go through the program's interface for dynamics, which can warn of a trajectory's energy whenever the search jumps to an unrelated structure. A real change of electronic state at a given structure shows against its single point, and is then listed as a doubt.", "states": "All of these are r²SCAN+rVV10's, unless a key names another method. An atom's number is its place in the cell, and a bonded neighbour is any atom within about 1.3 times the sum of the covalent radii, which at a saddle can be a mere contact. Energies count from the surface before the step, with any arriving gas far away. Atoms' moments are Hirshfeld's. The dipole is the whole cell's, and is positive where its positive end is on top. The room above a site is the mean distance to the inhibitors' nearest heavy atom from points 1.5, 3 and 4.5 Å above it, each counted up to 6 Å. Positions are those of the precursor and the atoms that hold it, with the vacuum along +z.", "rates": "Rates are by transition-state theory, from each named method's energies on r²SCAN+rVV10's structures, with a value for each temperature. The spread is the range of the methods' logarithms. rev-vdW-DF2 and optB88-vdW are close kin, so their agreement shows little. Gases are ideal, with their translation, rigid rotation, symmetry number and spin. Estimated vibrations come from a rule of ours, which turns a gas's rigid motions into soft vibrations and is fitted to calculated ones, so their prefactors are only typical ones. On 919 calculated states, most of them outside that fit, it misses the free energy's thermal part by 12% on average (about 13-fold in a rate at 280 °C), and by far more with bulky ligands, so it's shifted to match a like calculated state where there is one. For a bulky precursor that is bonded or reacting on an insulator's layer, that shift instead comes from fits of ours to how tightly its structure is held, made on about 4,000 calculated states. With each face left out in turn, they miss those states' thermal part by 5% on average (about threefold in a rate at 250 °C). They're less sure in the most crowded states, and at a top that is no saddle. On a conductor's layer the same fits are used, and are less sure, since they were made on insulators. They're corrected there by half of their mean miss on the clean face, for that precursor or else for others. Every site is taken to cover 0.2 nm², to match the calculated one, to ignore its neighbours and to trap each molecule that strikes it while it's empty. Desorption follows from that by detailed balance. “At once” marks a constant over kT/h, about 10¹³ s⁻¹, where this theory fails and no spread is given. A reaction's rate is how fast an unreacted site is converted for good, if that were its only reaction. A product can fall back until its by-product leaves, or until a further step uses it up, which is assumed to take a second. Only the time that a site spends unreacted is counted, so a rate can exceed that step's. The rate includes the wait for a molecule, so it can't exceed the collisions, and methods that all reach that limit may still differ on the barrier. Tunnelling, other conformers and a weakly bound molecule's free gliding are left out, so the spread isn't the whole error. These are single steps on an ideal face, and not rates of growth."}, "known_errors": ["This method's transition states missed our check against measurements: r²SCAN+rVV10 put 18 of 19, mostly of small molecules on silicon and metals, lower against the gas than experiments do, and was off by 0.38 eV on average (76% of their mean size, or 3.7 decades in a rate at 250 °C), and rev-vdW-DF2 by 0.30 eV (59%). A second check judged r²SCAN+rVV10's mean errors by pass marks that we fixed beforehand. Its measurements are mostly of small molecules, and its desorptions mostly of weakly bound ones, near 200 K. The 55 free-energy barriers to desorption from metals were 22% off, mostly too high, which passes, but is no better than guessing one value for all (rev-vdW-DF2 was 30% off, mostly too low, and misses). Without Au and Ag r²SCAN+rVV10's error is 32%, which would miss. The 31 on bare oxides and graphite were 18% off, which passes (rev-vdW-DF2 was 29% off, and misses). The 20 prefactors of desorption were 1.5 decades off, mostly too high, which only just passes, but is no better than guessing one value for all. The 16 free-energy barriers to a first reaction on metals were 26% off, mostly too low, which misses (rev-vdW-DF2 was 26% off, mostly too low, and misses). The 14 free-energy barriers to a layer's decomposition on metals were 51% off, mostly too high, which misses, and is no better than guessing one value for all (rev-vdW-DF2 was 50% off, and misses). The worst was four times too high, in a perfect layer that left its fragments no free site, and 3 more layers gave no value. The 10 chances that a precursor reacts at a collision were 4.2 decades off, too high in 8, which misses, and is no better than guessing one value for all (rev-vdW-DF2 was 4.0 decades off, too high in 8, and misses). About half of those references are our estimates from the dose that saturates a face, whereas the calculation is for its best site. The 12 chances that H₂ or CH₄ reacts at a collision with a metal were 1.6 decades off, too high in 12, which passes (rev-vdW-DF2 was 1.0 decades off, too high in 10, and passes). The 43 full layers' densities were 27% off, which misses. On metals the outcome was right for 42 of 43 molecules that react on heating, and 18 of 27 that leave whole, which misses. Another 5 of its slowest cases hadn't ended. No rate was checked for a precursor of Mo, Ru or Hf, on a native oxide, or for any precursor on a layer.", "The layer is one packing in a small periodic cell, on an ideal slab, and a missing molecule repeats in every cell. A real layer has a range of gaps, and boundaries and dirt, and can spread aside to make room. A co-reactant can also change it, as by hydrolysing a silane's remaining ligands. So these numbers don't say whether a real film grows. No barrier in a layer has been checked against a measurement.", "Forty cases on layers were searched again, from another seed and with twice the effort. In r²SCAN+rVV10, 76 bound states moved by 0.06 eV on average (5% of the binding), and three were lower by 0.2 to 0.9 eV. 126 reactions' tops moved by 0.15 eV (13% of their mean distance from the gas's level): 12 were lower by 0.2 to 1.3 eV, and 14 higher by 0.2 to 1.0. So the fastest rate at 250 °C moved over a hundredfold on 17 of 75 faces. Both searches share their potentials and their rules for sites, and can miss the same path.", "Outside the rates, energies are electronic ones, extrapolated to no smearing, with no zero-point, thermal or entropy terms and no spin–orbit coupling. They hold for this slab and coverage, and the slab's size wasn't varied for this case.", "These are calculated steps on ideal slabs, and no forecast of whether or where a film grows, even where the methods agree. A rule that we built on such steps called 22 of 50 published cases of selective deposition rightly (44%), where always saying “no selectivity” gets 25."], "on_the_full_layer": {"the_layer_alone": {"room_above_the_roomiest_site_Å": 3.4, "work_function_eV": 3.69, "dipole_e_Å": -1.17}, "binding": {"doubts": ["Some of these results are doubtful; see the notes after them."], "value": {"quantity": "adsorption energy of the whole precursor, which is negative where it binds", "eV": {"r²SCAN+rVV10": -1.07, "optB88-vdW": -1.16, "rev-vdW-DF2": -0.91}, "agreement": "The slab's 3 methods with dispersion agree on the sign, and span 0.25 eV, or 23% of r²SCAN+rVV10's value."}, "held_by": "bonding of its O to the face's Ti", "shortest_distances_Å": {"its O to the face's Ti": 2.26}, "height_of_its_Ru_above_the_undisturbed_layer's_highest_heavy_atom_Å": 2.0, "bader_charge_of_the_bound_molecule_e": -0.04, "notes": ["optB88-vdW's values are less sure, since the program warned of the bound precursor (density in vacuum).", "rev-vdW-DF2's values are less sure, since the program warned of the bound precursor (density in vacuum)."], "notes_on_the_results": {"doubts": ["The program warned of the electronic state or energy of the bound precursor (density in vacuum)."]}}, "reactions": [{"sort": "scission of its Ru–CO bond", "equation": "Ru(tmm)(CO)₃ → Ru(tmm)(CO)₂* + CO*"}], "not_searched": ["No attack on the inhibitor was searched, since none of the usual sorts suits it and this precursor.", "The clean face's reaction Ru(tmm)(CO)₃ → C₇H₅O₃Ru* + H*, by C–H scission, with the H going to the face's N wasn't searched here.", "The clean face's reaction Ru(tmm)(CO)₃ → RuC₇H₆O₃*, with new covalent bonds wasn't searched here."], "rates": {"celsius": [150, 250, 350], "gas_pressure_Pa": 10, "log10_collisions_with_a_site_per_second": [4.2, 4.2, 4.1], "the_whole_molecule": {"vibrations": "estimated", "entropy_of_adsorption_J_per_mol_K_at_250_C_and_1_bar": -177, "desorption": {"log10_prefactor_per_second_at_250_C": 17.2, "arrhenius_activation_energy_eV_at_250_C": {"r²SCAN+rVV10": 0.99, "rev-vdW-DF2": 0.83, "optB88-vdW": 1.08}, "log10_rate_constant_per_second": {"r²SCAN+rVV10": [5.4, 7.7, 9.2], "rev-vdW-DF2": [7.3, 9.2, 10.5], "optB88-vdW": [4.3, 6.8, 8.5], "spread": [3.0, 2.4, 2.0]}}, "log10_share_of_sites_taken_if_it_did_not_react": {"r²SCAN+rVV10": [-1.2, -3.5, -5.0], "rev-vdW-DF2": [-3.1, -5.0, -6.4], "optB88-vdW": [-0.4, -2.6, -4.3], "spread": [2.7, 2.4, 2.1]}}, "reactions": [{"equation": "Ru(tmm)(CO)₃ → Ru(tmm)(CO)₂* + CO*"}]}}, "on_the_layer_with_one_molecule_missing": {"the_layer_alone": {"room_above_the_roomiest_site_Å": 4.9, "work_function_eV": 3.52, "dipole_e_Å": -0.99}, "binding": {"doubts": ["Some of these results are doubtful; see the notes after them."], "value": {"quantity": "adsorption energy of the whole precursor, which is negative where it binds", "eV": {"r²SCAN+rVV10": -1.14, "optB88-vdW": -1.16, "rev-vdW-DF2": -0.9}, "agreement": "The slab's 3 methods with dispersion agree on the sign, and span 0.26 eV, or 23% of r²SCAN+rVV10's value."}, "held_by": "bonding of its O to the face's Ti", "shortest_distances_Å": {"its O to the face's Ti": 2.4}, "height_of_its_Ru_above_the_undisturbed_layer's_highest_heavy_atom_Å": 1.1, "bader_charge_of_the_bound_molecule_e": -0.09, "notes": ["optB88-vdW's values are less sure, since the program warned of the bound precursor (density in vacuum).", "rev-vdW-DF2's values are less sure, since the program warned of the bound precursor (density in vacuum)."], "notes_on_the_results": {"doubts": ["The program warned of the electronic state or energy of the bound precursor (density in vacuum)."]}}, "reactions": [{"sort": "scission of its Ru–CO bond", "equation": "Ru(tmm)(CO)₃ → Ru(tmm)(CO)₂* + CO*"}], "not_searched": ["No attack on the inhibitor was searched, since none of the usual sorts suits it and this precursor.", "The clean face's reaction Ru(tmm)(CO)₃ → C₇H₅O₃Ru* + H*, by C–H scission, with the H going to the face's N wasn't searched here.", "The clean face's reaction Ru(tmm)(CO)₃ → RuC₇H₆O₃*, with new covalent bonds wasn't searched here."], "rates": {"celsius": [150, 250, 350], "gas_pressure_Pa": 10, "log10_collisions_with_a_site_per_second": [4.2, 4.2, 4.1], "the_whole_molecule": {"vibrations": "estimated", "entropy_of_adsorption_J_per_mol_K_at_250_C_and_1_bar": -183, "desorption": {"log10_prefactor_per_second_at_250_C": 17.5, "arrhenius_activation_energy_eV_at_250_C": {"r²SCAN+rVV10": 1.07, "rev-vdW-DF2": 0.83, "optB88-vdW": 1.09}, "log10_rate_constant_per_second": {"r²SCAN+rVV10": [4.8, 7.2, 8.9], "rev-vdW-DF2": [7.6, 9.5, 10.8], "optB88-vdW": [4.6, 7.1, 8.7], "spread": [3.0, 2.4, 2.1]}}, "log10_share_of_sites_taken_if_it_did_not_react": {"r²SCAN+rVV10": [-0.7, -3.1, -4.7], "rev-vdW-DF2": [-3.4, -5.4, -6.7], "optB88-vdW": [-0.5, -2.9, -4.6], "spread": [2.9, 2.5, 2.1]}}, "reactions": [{"equation": "Ru(tmm)(CO)₃ → Ru(tmm)(CO)₂* + CO*"}]}}, "run_times": ["annealing of the layer with the learned potential PET-MAD and D3(BJ), 2 runs (182 to 193 atoms): 353 to 568 s each on 16 vCPUs (AMD EPYC, Intel Xeon).", "search for the precursor's poses on the layer with the learned potential PET-MAD and D3(BJ), 2 runs (199 to 210 atoms): 728 to 1,021 s each on 16 vCPUs (Intel Xeon).", "search for the precursor's reaction in the layer with the learned potential PET-MAD and D3(BJ), 2 runs (199 to 210 atoms): 3,094 to 3,244 s each on 16 vCPUs (Intel Xeon).", "r²SCAN+rVV10 relaxation of a molecule in the DFT code, with the learned potential PET-MAD choosing the steps (17 atoms): 42 s on 8 vCPUs (AMD EPYC).", "r²SCAN+rVV10 single point of a molecule in the DFT code, with a search for lower electronic states (17 atoms): 45 s on 8 vCPUs (AMD EPYC).", "r²SCAN+rVV10 relaxation, with the learned potential PET-MAD choosing the steps, 11 runs (182 to 210 atoms): 140 to 1,485 s each on 16 vCPUs (AMD EPYC, Intel Xeon).", "anneals by molecular dynamics, and relaxations with a learned potential, and not DFT, 6 runs (199 to 210 atoms): 160 to 209 s each on one shared H100.", "r²SCAN+rVV10 single point, with a search for lower electronic states, 9 runs (182 to 210 atoms): 1,105 to 4,552 s each on 16 vCPUs (AMD EPYC, Intel Xeon).", "r²SCAN+rVV10 search for a saddle in the DFT code, with the learned potential PET-MAD choosing the steps, 4 runs (199 to 210 atoms): 1,593 to 14,038 s each on 16 vCPUs (AMD EPYC, Intel Xeon).", "rev-vdW-DF2 single point, with a search for lower electronic states, 8 runs (182 to 210 atoms): 408 to 1,716 s each on 16 vCPUs (AMD EPYC, Intel Xeon).", "optB88-vdW single point, with a search for lower electronic states, 8 runs (182 to 210 atoms): 575 to 2,987 s each on 16 vCPUs (AMD EPYC, Intel Xeon).", "rev-vdW-DF2 single point of a molecule in the DFT code, with a search for lower electronic states (17 atoms): 36 s on 8 vCPUs (AMD EPYC).", "optB88-vdW single point of a molecule in the DFT code, with a search for lower electronic states (17 atoms): 38 s on 8 vCPUs (AMD EPYC).", "r²SCAN+rVV10 search for a saddle in the DFT code, with the learned potential PET-MAD choosing the steps (199 atoms): 5,463 s on 32 vCPUs (Intel Xeon).", "r²SCAN+rVV10 single point, with a search for lower electronic states (199 atoms): 503 s on 32 vCPUs (AMD EPYC).", "rev-vdW-DF2 single point, with a search for lower electronic states (199 atoms): 522 s on 32 vCPUs (Intel Xeon).", "optB88-vdW single point, with a search for lower electronic states (199 atoms): 426 s on 32 vCPUs (AMD EPYC).", "search for the precursor's way in between the inhibitors with the learned potential PET-MAD and D3(BJ) (210 atoms): 958 s on 16 vCPUs (AMD EPYC)."]}